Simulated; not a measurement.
{"formula": "MgGeF6", "space_group": "Fm-3m", "property": "refractive index and optical absorption", "method": {"name": "r²SCAN by independent particles, moved to HSE06's gap, without excitons, local fields, phonons or spin–orbit coupling", "program": "dft", "known_error": "In our tests on 54 crystals with direct gaps over 1.2 eV, it missed the refractive index measured below the gap by 3% on average, while Abbe numbers were about a quarter too high, and absorption near the edge was often only half the measured."}, "notes": ["The onsets rest on HSE06's gap, which is too narrow in such halides, and leave out excitons, which lower a real edge and so take back part of that error. In our tests on five, that gap lay from 1.5 eV under the measured edge of absorption to 0.3 above it.", "The remaining notes are on the crystal's structure and ground state.", "The gap of a halide in r²SCAN is typically 25 to 35% too narrow, by our tests."], "caution": "The crystal's structure or ground state is in some doubt; see the notes after the results.", "values": {"refractive_index_at_long_wavelengths": 1.36, "electronic_permittivity": 1.84, "refractive_index_at_589_nm": 1.36, "abbe_number": 120, "onset_of_direct_absorption_at_1_per_μm_eV": 9.16, "onset_above_band_gap_eV": 0.79, "onset_of_direct_absorption_at_10_per_μm_eV": 9.46, "direct_absorption_at_589_nm_per_μm": 0, "efficiency_of_an_ideal_solar_cell_0.5_μm_thick_by_direct_absorption_percent": 0.0}, "structure": {"cell": {"a": 7.533}, "sites": [["Mg", "4a", 0, 0, 0], ["Ge", "4b", 0.5, 0.5, 0.5], ["F", "24e", 0.262, 0, 0]], "relaxed_in": "r²SCAN", "starting_structure": "a calculated one from the Open Quantum Materials Database"}, "ground_state": {"method": "r²SCAN", "program": "dft", "energy_above_hull_meV_per_atom": 14, "magnetic_order": "none"}, "notes_on_the_results": {"notes": ["Every transition is moved up by 1.50 eV, which makes the least direct gap 8.37 eV, as in HSE06. That is also its band gap.", "The transition across r²SCAN's least direct gap, at Γ, is forbidden or nearly so: its Kane energy 2|p|²/m is under 0.01 eV. The first transition at that point whose mean Kane energy is 1 eV or more lies 0.79 eV higher.", "Direct absorption that is under 1 per μm, but can still matter in a thick piece, begins at the least direct gap of 8.37 eV.", "Up to 15 eV, the mean ε₂, smoothed by 0.1 eV, has peaks of 1.0 at 10.9 eV and 2.0 at 14.2 eV.", "The remaining notes are on the crystal's structure and ground state.", "The crystal lies 14 meV per atom above another structure of this formula, one built by analogy with a form of MgSnF₆, in space group R-3."]}, "run_times": {"this_property": ["HSE06 single point (8 atoms, 4×4×4 k-mesh): 9 s on 16 vCPUs (AMD EPYC).", "r²SCAN single point with independent-particle optics, 2 runs (8 atoms, 6×6×6 k-mesh): 5 s (1 k-point for the optics, 19 empty bands) and 16 s (28 empty bands, k·p interpolation between the k-points) on 4 vCPUs (AMD EPYC).", "Together these used 3.8 vCPU-minutes."]}}